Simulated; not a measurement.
{"formula": "Mg15Si", "space_group": "P-6m2", "property": "surface energy and work function", "of": {"face": "(0 0 0 1)", "terminations": ["4 Mg, with Mg at 2.53 Å beneath it as cut", "Mg, with 3 Mg at 0.10 Å beneath it as cut"]}, "method": {"name": "r²SCAN on a slab", "program": "dft", "known_error": "In our r²SCAN tests, work functions were 0.2 eV too low on average and up to 0.7 (37 faces of 16 crystals), and five elements' mean surface energies within 21% of measurement; compounds' are untested."}, "notes": ["The surface stress is rough: in our test on one face of a metal, it went from 0.8 to 1.9 N/m with the mesh and the thickness.", "The cut breaks 35.1 Mg–Mg (3.12 to 3.19 Å) bonds per nm², for the two new faces together.", "The slab's two sides differ, so its energy and stress are their means, and any pair of numbers is in the order of the terminations.", "The slab is bare and stoichiometric. A learned potential (PET-OMat) chose its cut and starting positions, from which r²SCAN relaxed it, with its middle held. A reconstruction may have been missed, and no other thickness was tried."], "values": {"mean_surface_energy_J_per_m2": 0.57, "work_function_eV": [3.8, 3.76], "mean_tensile_surface_stress_averaged_over_directions_N_per_m": 1.0, "outer_atoms_move_out_from_slab_middle_A": [{"Mg": 0.04}, {"Mg": 0.08}]}, "structure": {"cell": {"a": 6.283, "c": 10.193}, "sites": [["Mg", "1a", 0, 0, 0], ["Mg", "2h", "1/3", "2/3", 0.2478], ["Mg", "3j", 0.5016, 0.4984, 0], ["Mg", "3k", 0.4974, 0.5026, 0.5], ["Mg", "6n", 0.8354, 0.1646, 0.2578], ["Si", "1b", 0, 0, 0.5]], "relaxed_in": "r²SCAN", "starting_structure": "a calculated one from the Alexandria database", "slab": {"atoms": 16, "thickness_A": 10.2, "surface_cell": {"a": 6.28, "b": 6.28, "gamma": 120.0}}}, "ground_state": {"method": "r²SCAN", "program": "dft", "energy_above_hull_meV_per_atom": 68, "magnetic_order": "none"}, "notes_on_the_results": {"notes": ["Another cut of this face gives 0.58 J/m², as the mean of its two sides."]}, "run_times": {"this_property": ["The learned potential PET-OMat, first guess at the structure, which DFT may not use (16 atoms): 8 s on 4 vCPUs (Intel Xeon).", "The learned potential PET-OMat, screening and relaxations of candidate slabs, 3 runs (at most 112 atoms): from 38 s (1 face) to 2.6 min (12 faces) on 16 vCPUs (AMD EPYC), summing to 4.2 min.", "r²SCAN relaxation in a fixed cell, 3 runs (cell with vacuum, 4 steps): from 16 s (16 atoms, 36 k-points) to 68 s (32 atoms, 24 k-points) on 4 vCPUs (Intel Xeon), summing to 2.3 min.", "r²SCAN relaxation in a fixed cell (48 atoms, 36 k-points, cell with vacuum, 4 steps): 6 s on one H100 GPU.", "r²SCAN single point, 3 runs (16 atoms): from 10 s (81 k-points, cell with vacuum) to 3.1 min (648 k-points) on 4 vCPUs, summing to 3.5 min.", "r²SCAN single point, 4 runs: from 12 s (16 atoms, 567 k-points) to 3.4 min (48 atoms, 45 k-points, cell with vacuum) on 16 vCPUs, summing to 4.6 min.", "r²SCAN relaxation in a fixed cell, 2 runs (cell with vacuum): 28 s (32 atoms, 24 k-points, 3 steps) and 60 s (48 atoms, 36 k-points, 4 steps) on 16 vCPUs (AMD EPYC).", "r²SCAN single point, 2 runs (cell with vacuum): 34 s (32 atoms, 54 k-points) and 84 s (48 atoms, 45 k-points) on 16 vCPUs (AMD EPYC).", "Together these used 3.7 vCPU-hours and 6 s of an H100.", "These runs were for 6 cuts of its faces together."]}}